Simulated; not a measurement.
{"formula": "H6TeO6", "space_group": "P2_1/c", "property": "band gap", "method": {"name": "HSE06, without phonons or spin–orbit coupling, but for the values that name the coupling", "program": "dft", "known_error": "In our tests on crystals of molecules or rare-gas atoms, HSE06's gap was 2 to 4.6 eV narrower than our G₀W₀'s and 3.8 narrower than one measured band gap, though 0.3 above one edge of absorption."}, "notes": ["The change that spin–orbit coupling makes to the gap is from HSE06 made self-consistent with it.", "Coordinates of k are in the reciprocal axes of the conventional cell."], "caution": "The crystal's structure or ground state is in some doubt; see the notes after the results.", "structure": {"cell": {"a": 6.402, "b": 9.21, "c": 8.251, "beta": 99.17}, "sites": [["H", "4e", 0.0432, 0.0729, 0.2956], ["H", "4e", 0.2315, 0.7168, 0.5331], ["H", "4e", 0.2431, 0.2021, 0.4879], ["H", "4e", 0.2911, 0.6688, 0.8044], ["H", "4e", 0.3132, 0.5409, 0.2391], ["H", "4e", 0.355, 0.0931, 0.1235], ["Te", "2a", 0, 0, 0], ["Te", "2d", 0.5, 0, 0.5], ["O", "4e", 0.0779, 0.5556, 0.2936], ["O", "4e", 0.1603, 0.6578, 0.6095], ["O", "4e", 0.2312, 0.097, 0.4585], ["O", "4e", 0.2454, 0.1237, 0.0308], ["O", "4e", 0.3594, 0.6769, 0.9207], ["O", "4e", 0.4611, 0.5523, 0.218]], "relaxed_in": "r²SCAN+rVV10", "starting_structure": "a calculated one from the Materials Project"}, "values": {"band_gap_eV": 5.51, "gap_type": "direct", "valence_top_at": "Γ", "conduction_bottom_at": "Γ", "least_direct_gap_eV": 5.51, "band_gap_with_spin_orbit_eV": 5.52, "least_direct_gap_with_spin_orbit_eV": 5.52}, "ground_state": {"method": "r²SCAN+rVV10", "program": "dft", "energy_above_hull_meV_per_atom": 0, "band_gap_eV": 4.19, "band_gap_with_spin_orbit_eV": 4.19, "magnetic_order": "none"}, "notes_on_the_results": {"notes": ["The valence bands are as high at a point near k = (0.5, 0.25, 0), to within 0.01 eV.", "The remaining notes are on the crystal's structure and ground state.", "Learned potentials relaxed some other structures of this formula and put them higher, and DFT didn't calculate them, so one may still be lower."]}, "run_times": {"this_property": ["HSE06 single point with band energies, 2 runs (52 atoms, 12 k-points): 26 s (bands at 1 k-point) and 29 s (bands at 7 k-points) on 16 vCPUs (Intel Xeon).", "HSE06+SOC single point with band energies (52 atoms, 12 k-points, bands at 1 k-point): 2.0 min on 32 vCPUs (Intel Xeon).", "Together these used 80 vCPU-minutes."]}}